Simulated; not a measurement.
{"formula": "PtSn", "space_group": "P6_3/mmc", "property": "electron–phonon coupling and superconductivity", "method": {"name": "Harmonic phonons and their coupling to the electrons by linear response in PBEsol, with spin–orbit coupling, and then the isotropic Eliashberg equations, with an assumed μ* of 0.13, the conventional value (arXiv:cond-mat/9604124), which we take at the phonons' root mean square energy", "program": "dft", "known_error": "In our tests on 11 heavy superconductors it gave 0.4 to 3.4 times the measured transition temperatures, and typically 0.8 times."}, "notes": ["The mesh of phonons stands for a supercell 12 Å wide. The electrons' smearing of 0.4 eV, with which the phonons were calculated, can hide a weak charge-density wave. For the sums over the Fermi surface, the phonons and their coupling were interpolated onto a much denser mesh.", "The anisotropic transition temperature is from equations that let the gap vary over the Fermi surface, and follow the density of states away from the Fermi level.", "A transition temperature of zero means that none was found down to 0.1 K.", "It's in PBEsol since the DFT code's linear response in r²SCAN doesn't take spin–orbit coupling."], "caution": "Some of these results are doubtful; see the notes after them.", "structure": {"cell": {"a": 4.137, "c": 5.475}, "sites": [["Pt", "2a", 0, 0, 0], ["Sn", "2c", "1/3", "2/3", 0.25]], "relaxed_in": "r²SCAN", "starting_structure": "a measured one from the Crystallography Open Database"}, "values": {"electron_phonon_coupling_lambda": 0.37, "lambda_by_the_element_that_moves": {"Pt": 0.22, "Sn": 0.15}, "three_lowest_branches_share_of_lambda_percent": 53, "most_strongly_coupled_share_of_the_zone_that_gives_half_of_lambda_percent": 44, "superconducting_temperature_K": 0.0, "superconducting_temperature_at_other_mu_star_K": {"0.10": 0.25, "0.16": 0}, "superconducting_temperature_anisotropic_K": 0.12, "sommerfeld_coefficient_with_phonon_enhancement_mJ_per_K2_per_mol_of_formula_units": 2.3, "states_of_both_spins_at_fermi_level_per_eV_per_atom": 0.36, "plasma_energy_eV": 7.0, "root_mean_square_fermi_speed_1e6_m_per_s": 1.01, "coupling_weighted_logarithmic_mean_phonon_energy_meV": 9.9, "coupling_weighted_root_mean_square_phonon_energy_meV": 12, "lambda_times_mean_square_phonon_energy_meV2": 54, "phonon_energy_below_which_half_of_lambda_lies_meV": 8.6, "highest_phonon_energy_meV": 25}, "measured": ["Measured: superconducting temperature 0.37 K (B8_1)."], "ground_state": {"method": "r²SCAN", "program": "dft", "energy_above_hull_meV_per_atom": 0, "magnetic_order": "none"}, "notes_on_the_results": {"notes": ["The values aren't for the structure given, but for the one to which it relaxes again in PBEsol without spin–orbit coupling, where its volume is 1.3% smaller.", "With an eighth of the points on the mesh for the Fermi surface, λ comes out 3% higher. The full mesh's density of states is within 3% of the converged one. The phonons' own mesh wasn't refined. The phonons were calculated directly at none of the wavevectors that would double the primitive cell, so an instability there could be missed."]}, "run_times": {"this_property": ["PBEsol single point (4 atoms, 180 k-points): 3 s on 4 vCPUs (Intel Xeon 6975P-C).", "PBEsol relaxation, 2 runs (4 atoms, 5 steps): 5 s (567 k-points) and 23 s (3,072 k-points) on 4 vCPUs.", "PBEsol+SOC DFPT electron–phonon coupling with its ground state, Boltzmann resistivity and Eliashberg equations (4 atoms, 9×9×9 k-mesh, 3×3×3 q-mesh, 20×20×20 fine k- and q-mesh): 34 min on 60 vCPUs (Intel Xeon).", "Together these used 34 vCPU-hours."]}}